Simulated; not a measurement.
{"formula": "Ba3GaO5", "space_group": "I4/mcm", "property": "orbital make-up of the electronic states", "method": {"name": "r²SCAN, with Löwdin's projections of the states", "program": "our DFT code", "known_error": "In our tests on 61 crystals, our DFT code and VASP agreed within 0.05 eV on a centre and 1 point on a share nine times in ten, but another choice of orbitals often changes a share by 10 to 60% of itself, and typically moves a centre by 0.1 eV, or by 0.3 for an early metal's d and 0.7 for a metal's p."}, "notes": ["Our DFT code projects the states on free atoms' orbitals, made orthogonal by Löwdin's method, and our own script averages over energy, so counts and shares are approximate.", "A shell's centre is the mean energy of the middle 80% of its filled states, over all its element's atoms, and its marks are the means around their 10% and 90% points. Its count includes its share of the bonds, so a formally empty shell has one too.", "What a shell has below the lowest energy that is counted, as in the 2s bands of N, O and F, is left out, so its count can be short.", "Energies are from the Fermi level, and states are counted down to −12 eV, or −17 for Ba 5p and Ga 4s. A shell may have gaps between its marks, so its centre is a mean and needn't be a level. Weight in a distant band can pull a mark far out, and the centre too.", "Densities of states are of both spins, and are converged to about 5%, except beside narrow peaks and in dips. Those at the Fermi level are averaged over about 0.1 eV, so beside a steep edge they take in its tail.", "The rest of the states lies in shells that aren't named, such as most elements' outer s, or in no orbital, as between the atoms. Most metals' empty p shells aren't projected on, so their neighbours' counts and shares take in part of that weight.", "The empty d shell of Ba is projected on for the shares, and not for the counts.", "The d shell of Ba is wide enough to take in part of the neighbours' states, so its weight at the Fermi level can be too high.", "These states are calculated without spin–orbit coupling, which would split Ba 5p.", "The remaining notes are on the crystal's structure and ground state.", "Without a U, r²SCAN can turn an insulating oxide or halide with moments into a metal.", "r²SCAN can give a metal moments that are too large, or that the real one lacks, and can choose the wrong order."], "structure": {"cell": {"a": 7.233, "c": 11.838}, "sites": [["Ba", "4a", 0, 0, 0.25], ["Ba", "8h", 0.1745, 0.6745, 0], ["Ga", "4b", 0, 0.5, 0.25], ["O", "4c", 0, 0, 0], ["O", "16l", 0.1401, 0.6401, 0.3489]], "relaxed_in": "r²SCAN", "starting_structure": "a calculated one from the Alexandria database"}, "values": {"filled_shells": {"Ba 5p": {"electrons_per_atom": 5.9, "centre_eV": -10.53, "lower_mark_eV": -11.0, "upper_mark_eV": -9.5}, "Ga 4s": {"electrons_per_atom": 0.5, "centre_eV": -4.4, "lower_mark_eV": -5.3, "upper_mark_eV": -4.3}, "Ga 4p": {"electrons_per_atom": 0.8, "centre_eV": -2.36, "lower_mark_eV": -5.7, "upper_mark_eV": -1.8}, "O 2p": {"electrons_per_atom": 5.2, "centre_eV": -1.24, "lower_mark_eV": -3.1, "upper_mark_eV": -0.4}}, "states_at_the_fermi_level_per_eV_per_atom": 0.58, "mean_states_per_eV_per_atom_in_ranges_from_the_fermi_level": {"−1.5 to 0 eV": 1.37, "−0.3 to 0 eV": 0.64, "0 to 0.3 eV": 0.35, "0 to 1.5 eV": 0.075}, "shares_at_the_fermi_level_percent": {"O 2p": 92, "Ba 5d": 4, "the rest": 4}, "states_at_the_fermi_level_per_eV_per_atom_of_its_element": {"Ba 5d": 0.064, "Ga 4s": 0.001, "Ga 4p": 0.002, "O 2p": 0.96}}, "ground_state": {"method": "r²SCAN", "program": "our DFT code", "energy_above_hull_meV_per_atom": 57, "magnetic_order": "ferromagnetic"}, "notes_on_the_results": {"notes": ["Within 1.5 eV of the Fermi level the density of states, per eV and atom and averaged over about 0.1 eV, is highest (2.03) at −0.80 eV. It stays above half of that from −1.38 to −0.33 eV. Within 1.5 eV of the Fermi level it is lowest (0.000) at the upper end of that range."]}, "run_times": {"this_property": ["Our DFT code, r²SCAN single point with density of states, 2 runs (18 atoms, 6×6×6 k-mesh, 11×11×11 k-mesh for the density of states, spin-polarised): 64 to 68 s each on 16 vCPUs (AMD EPYC).", "Of these, the runs added for the analysis of the shells (methods run: r²SCAN) used 18 vCPU-minutes.", "Of these, the runs added for the analysis of the Fermi level (methods run: r²SCAN) used 17 vCPU-minutes.", "A calculation may also rest on runs that weren't added for it."]}}